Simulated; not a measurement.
{"formula": "Ag3(AsF6)F2", "space_group": "C222", "property": "orbital make-up of the electronic states", "method": {"name": "r²SCAN+rVV10, with Löwdin's projections of the states", "program": "our DFT code", "known_error": "In our tests on 61 crystals, our DFT code and VASP agreed within 0.05 eV on a centre and 1 point on a share nine times in ten, but another choice of orbitals often changes a share by 10 to 60% of itself, and typically moves a centre by 0.1 eV, or by 0.3 for an early metal's d and 0.7 for a metal's p."}, "notes": ["Our DFT code projects the states on free atoms' orbitals, made orthogonal by Löwdin's method, and our own script averages over energy, so counts and shares are approximate.", "A shell's centre is the mean energy of the middle 80% of its filled states, over all its element's atoms, and its marks are the means around their 10% and 90% points. Its count includes its share of the bonds, so a formally empty shell has one too.", "What a shell has below the lowest energy that is counted, as in the 2s bands of N, O and F, is left out, so its count can be short.", "Energies are from the valence-band top, and states are counted down to −12 eV, or −17 for As 4s. A shell may have gaps between its marks, so its centre is a mean and needn't be a level. Weight in a distant band can pull a mark far out, and the centre too.", "The shares of the highest filled and the lowest empty state are means over any states that are degenerate with them. Those within 0.3 eV can differ, since a flatter band nearby can outweigh that state.", "The remaining notes are on the crystal's structure and ground state.", "r²SCAN+rVV10 puts Cu's and Ag's filled d levels too high, so such a compound's gap is typically 1 to 2 eV too narrow, and can close."], "caution": "Some of these results are doubtful; see the notes after them.", "structure": {"cell": {"a": 5.599, "b": 7.609, "c": 8.836}, "sites": [["Ag", "2a", 0, 0, 0], ["Ag", "4k", 0.25, 0.25, 0.7956], ["As", "2d", 0, 0, 0.5], ["F", "4g", 0, 0.2781, 0], ["F", "4h", 0, 0.2266, 0.5], ["F", "8l", 0.2197, -0.0043, 0.6409]], "relaxed_in": "r²SCAN+rVV10", "starting_structure": "a calculated one from the Alexandria database"}, "values": {"filled_shells": {"Ag 4d": {"electrons_per_atom": 9.9, "centre_eV": -1.51, "lower_mark_eV": -3.4, "upper_mark_eV": -0.5}, "As 4s": {"electrons_per_atom": 0.6, "centre_eV": -11.68, "lower_mark_eV": -11.8, "upper_mark_eV": -11.6}, "As 4p": {"electrons_per_atom": 0.9, "centre_eV": -7.95, "lower_mark_eV": -8.1, "upper_mark_eV": -7.1}, "F 2p": {"electrons_per_atom": 5.6, "centre_eV": -4.72, "lower_mark_eV": -7.4, "upper_mark_eV": -2.5}}, "shares_within_0.3_eV_of_the_valence_band_top_percent": {"Ag 4d": 67, "F 2p": 30, "the rest": 3}, "shares_within_0.3_eV_of_the_conduction_band_bottom_percent": {"F 2p": 14, "Ag 4d": 12, "As 4s": 5, "the rest": 70}, "shares_of_the_highest_filled_state_percent": {"Ag 4d": 66, "F 2p": 33, "the rest": 1}, "shares_of_the_lowest_empty_state_percent": {"Ag 4d": 13, "F 2p": 13, "As 4s": 5, "the rest": 69}}, "ground_state": {"method": "r²SCAN+rVV10", "program": "our DFT code", "energy_above_hull_meV_per_atom": 116, "magnetic_order": "none"}, "notes_on_the_results": {"notes": ["The rest of the states lies in shells that aren't named, such as most elements' outer s, or in no orbital, as between the atoms. At the conduction-band bottom it is so large that the named shells are a poor description. Most metals' empty p shells aren't projected on, so their neighbours' counts and shares take in part of that weight.", "The remaining notes are on the crystal's structure and ground state.", "The crystal's relaxation moved far from the starting structure.", "The crystal's strongest bonds, judged by their lengths, formed layers before its relaxation, and now form a three-dimensional network."]}, "run_times": {"this_property": ["Our DFT code, r²SCAN+rVV10 single point with density of states (12 atoms, 108 k-points, 1,008-point k-mesh for the density of states): 28 s on 16 vCPUs (AMD EPYC)."]}}